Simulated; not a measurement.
{"formula": "VNi3Al2", "space_group": "P4/mmm", "property": "pair of antisites", "of": {"defect": "Al and V on each other's sites", "charge": 0}, "method": {"name": "r²SCAN supercell, relaxed in a fixed cell", "program": "dft", "known_error": "It wasn't checked against measurement; in seven tests a larger cell changed it by up to 0.34 eV, and may change it by more where the two atoms aren't neighbours or leave their sites."}, "notes": ["Two nearby atoms of unlike elements, from among Al, Ni and V, were exchanged in an antiferromagnetic supercell of 108 atoms that repeats every 8.4 Å, and all atoms were relaxed in the fixed cell.", "An element's sites are numbered in the order in which the structure lists them.", "The remaining notes are on the crystal's structure and ground state.", "r²SCAN can give a metal moments that are too large, or that the real one lacks, and can choose the wrong order."], "caution": "The crystal's structure or ground state is in some doubt; see the notes after the results.", "structure": {"cell": {"a": 2.787, "c": 9.198}, "sites": [["V", "1a", 0, 0, 0], ["Ni", "1d", 0.5, 0.5, 0.5], ["Ni", "2h", 0.5, 0.5, 0.1775], ["Al", "2g", 0, 0, 0.3377]], "relaxed_in": "r²SCAN", "starting_structure": "a calculated one from the Alexandria database"}, "values": {"energy_to_exchange_two_nearby_atoms_eV": 0.26}, "ground_state": {"method": "r²SCAN", "program": "dft", "energy_above_hull_meV_per_atom": 31, "magnetic_order": "antiferromagnetic", "kind_of_order_is_decided_in_this_method": false}, "notes_on_the_results": {"notes": ["The cheapest pair is Al–V (3.11 Å), whose exchange takes 0.26 eV.", "The mean distance to the atoms that were nearest to each site goes from 2.47 to 2.49 Å with V on Al's site and from 2.63 to 2.63 Å with Al on V's site.", "The exchanged atoms' moments: V −1.1 μB, against −1.3 on its own site. Each is counted in a sphere whose size follows the atom's shortest bond, so part of a change can come from that. It has a net moment of 1.42 μB.", "A learned potential (PET-OMat) gave DFT its first guesses, and found no other low minimum by pushing the atoms around this pair, leaving aside any in which it goes back. Also relaxed: Ni2–V (2.56 Å), 0.61 eV higher; Al–Ni2 (2.46 Å), 1.22 eV higher. Further pairs were relaxed only with that potential, which puts Ni1–V (5.00 Å) and Al–Ni1 (2.47 Å) higher, though it can misrank them.", "The remaining notes are on the crystal's structure and ground state.", "The magnetic order is undecided, since the lowest states are too close to rank with confidence."]}, "run_times": {"this_property": ["The learned potential PET-OMat, relaxations of a supercell with an antisite pair (108 atoms, 5 defect positions): 50 s on 16 vCPUs (Intel Xeon).", "r²SCAN relaxation in a fixed cell, 4 runs (108 atoms, 16 k-points, spin-polarised): from 47 min (4 steps) to 2.2 h (6 steps) on 16 vCPUs, summing to 6.6 h.", "r²SCAN single point, with its SCF unconverged, 2 runs (108 atoms, 16 k-points, spin-polarised): 46 to 48 min each on 16 vCPUs (Intel Xeon).", "r²SCAN single point, 3 runs (108 atoms, spin-polarised): from 21 min (128 k-points) to 63 min (16 k-points) on 32 vCPUs, summing to 2.1 h.", "r²SCAN single point, 5 runs (spin-polarised): from 63 s (12 atoms, 1,152 k-points) to 30 min (108 atoms, 16 k-points) on 16 vCPUs, summing to 1.7 h.", "r²SCAN single point (12 atoms, 144 k-points, spin-polarised): 45 s on 4 vCPUs (Intel Xeon).", "Together these used 225 vCPU-hours.", "Its runs, timed or not, include those on the perfect crystal."]}}